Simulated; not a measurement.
{"formula": "WRh3", "space_group": "P6_3/mmc", "property": "Raman spectrum", "method": {"name": "harmonic modes at Γ, from force constants by perturbation theory in r²SCAN", "program": "The DFT code, with our own scripts for the modes and their symmetries", "known_error": "In our tests on 8 metals, half of 23 measured Raman lines were met within 2.1%, but three were 13 to 15% off."}, "notes": ["The lines' areas aren't calculated.", "The k-points can move a metal's low modes far: in our tests a denser mesh raised one by half in one metal, and made a large imaginary one real in another.", "The values leave out spin–orbit coupling."], "caution": "Some of these results are doubtful; see the notes after them.", "values": {"lines_allowed_by_symmetry": 5, "strongest_line_cm-1": null, "strongest_line_percent_of_area": null, "strongest_line_efficiency_1e-9_per_cm_per_sr": null, "total_efficiency_1e-9_per_cm_per_sr": null, "lines": [{"frequency_cm-1": 102, "symmetry": "E2g", "kinetic_energy_and_motion": "W 86%"}, {"frequency_cm-1": 156, "symmetry": "E1g", "kinetic_energy_and_motion": "Rh 100%"}, {"frequency_cm-1": 173, "symmetry": "E2g", "kinetic_energy_and_motion": "Rh 89%"}, {"frequency_cm-1": 219, "symmetry": "E2g", "kinetic_energy_and_motion": "Rh 97%"}, {"frequency_cm-1": 250, "symmetry": "A1g", "kinetic_energy_and_motion": "Rh 100%"}], "optical_modes_by_where_symmetry_allows_them": {"Raman": "A1g + E1g + 3E2g", "infrared": "A2u + 2E1u", "neither Raman nor infrared": "A2g + 2B1g + B1u + B2u + E2u"}}, "structure": {"cell": {"a": 5.467, "c": 4.34}, "sites": [["W", "2c", "1/3", "2/3", 0.25], ["Rh", "6h", 0.8331, 0.6662, 0.25]], "relaxed_in": "r²SCAN", "starting_structure": "a measured one from the Crystallography Open Database"}, "ground_state": {"method": "r²SCAN", "program": "dft", "energy_above_hull_meV_per_atom": 0, "magnetic_order": "none"}, "notes_on_the_results": {"notes": ["In r²SCAN the crystal has no gap, so any laser would be in resonance.", "A separate calculation of its harmonic spectrum, by frozen waves, found no imaginary mode at its own wavevectors.", "The remaining notes are on the crystal's structure and ground state.", "Learned potentials relaxed some other structures of this formula and put them higher, and DFT didn't calculate them, so one may still be lower."]}, "run_times": {"this_property": ["r²SCAN DFPT Γ-point phonons with their ground state (8 atoms, 972 k-points): 5.2 min on 16 vCPUs (AMD EPYC)."]}}